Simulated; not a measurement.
{"formula": "La2CrN3", "space_group": "C2/c", "property": "Bader charges", "method": {"name": "r²SCAN, with Bader's analysis of the density", "program": "our DFT code", "known_error": "In our tests on over 100 crystals, our DFT code's and VASP's mean charges of an element differed by 0.01 e in the median, and by about 0.3 e at most, in perchlorates, where our DFT code's match a calculation with all the electrons."}, "notes": ["Sites are numbered by element in the order of the structure's list, and are given only where an element's atoms differ by 0.05 e or more.", "A Bader charge is not an oxidation state: in a salt it's usually smaller, and in an alloy it also counts how the atoms share the space.", "Our own script averages the atoms' charges, and gives any maximum of the density on a bond between two like atoms of a non-metal or metalloid to those atoms.", "Electrons between the atoms, as in an electride, count as an atom's unless the density has a maximum there.", "The remaining notes are on the crystal's structure and ground state.", "r²SCAN can give a metal moments that are too large, or that the real one lacks, and can choose the wrong order."], "caution": "The crystal's structure or ground state is in some doubt; see the notes after the results.", "values": {"mean_charges_e": {"La": 1.77, "Cr": 1.42, "N": -1.65}, "charges_of_unlike_sites_e": {"N1": -1.6, "N2": -1.54, "N3": -1.7, "N4": -1.69}, "mean_basin_volumes_Å3": {"La": 19.4, "Cr": 9.4, "N": 14.5}}, "structure": {"cell": {"a": 5.495, "b": 11.027, "c": 12.104, "beta": 93.39}, "sites": [["La", "8f", 0.2325, 0.2045, 0.352], ["La", "8f", 0.243, 0.1058, 0.931], ["Cr", "8f", 0.2287, 0.4996, 0.8308], ["N", "4e", 0, 0.3991, 0.25], ["N", "4e", 0, 0.9975, 0.25], ["N", "8f", 0.1972, 0.3299, 0.8674], ["N", "8f", 0.2369, 0.0981, 0.5366]], "relaxed_in": "r²SCAN", "starting_structure": "a calculated one from the Alexandria database"}, "ground_state": {"method": "r²SCAN", "program": "our DFT code", "energy_above_hull_meV_per_atom": 3, "magnetic_order": "antiferromagnetic"}, "notes_on_the_results": {"notes": ["The remaining notes are on the crystal's structure and ground state.", "The crystal's relaxation began in space group Cmce with 24 atoms in the primitive cell, and didn't keep that symmetry.", "Against the structure on which the magnetic orders were first compared, the lowest one's relaxation strains the crystal by up to 3.2% and shifts atoms by up to 0.61 Å."]}, "run_times": {"this_property": ["Our DFT code, r²SCAN single point with Bader charges (48 atoms, 160 k-points, spin-polarised): 25 min on 16 vCPUs (AMD EPYC)."]}}